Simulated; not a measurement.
{"formula": "Be3(PO4)2·2H2O", "space_group": "C2/c", "property": "orbital make-up of the electronic states", "method": {"name": "r²SCAN, with Löwdin's projections of the states", "program": "our DFT code", "known_error": "In our tests on 61 crystals, our DFT code and VASP agreed within 0.05 eV on a centre and 1 point on a share nine times in ten, but another choice of orbitals often changes a share by 10 to 60% of itself, and typically moves a centre by 0.1 eV, or by 0.3 for an early metal's d and 0.7 for a metal's p."}, "notes": ["Our DFT code projects the states on free atoms' orbitals, made orthogonal by Löwdin's method, and our own script averages over energy, so counts and shares are approximate.", "A shell's centre is the mean energy of the middle 80% of its filled states, over all its element's atoms, and its marks are the means around their 10% and 90% points. Its count includes its share of the bonds, so a formally empty shell has one too.", "What a shell has below the lowest energy that is counted, as in the 2s bands of N, O and F, is left out, so its count can be short.", "Energies are from the valence-band top, and states are counted down to −12 eV. A shell may have gaps between its marks, so its centre is a mean and needn't be a level. Weight in a distant band can pull a mark far out, and the centre too.", "The shares of the highest filled and the lowest empty state are means over any states that are degenerate with them. Those within 0.3 eV can differ, since a flatter band nearby can outweigh that state.", "The remaining notes are on the crystal's structure and ground state.", "The gap in r²SCAN is typically 20 to 30% too narrow, by our tests."], "caution": "Some of these results are doubtful; see the notes after them.", "structure": {"cell": {"a": 15.95, "b": 4.57, "c": 9.531, "beta": 94.36}, "sites": [["Be", "4e", 0, 0.1941, 0.25], ["Be", "8f", 0.2479, 0.0498, 0.1575], ["H", "8f", 0.0651, 0.3904, 0.6878], ["H", "8f", 0.0916, 0.3403, 0.0945], ["P", "8f", 0.1551, 0.0464, 0.3965], ["O", "8f", 0.0462, 0.4254, 0.1458], ["O", "8f", 0.0663, 0.0158, 0.8336], ["O", "8f", 0.1668, 0.0782, 0.0456], ["O", "8f", 0.1757, 0.3706, 0.3941], ["O", "8f", 0.219, 0.1123, 0.8026]], "relaxed_in": "r²SCAN", "starting_structure": "a measured one from the Crystallography Open Database"}, "values": {"filled_shells": {"H 1s": {"electrons_per_atom": 0.4, "centre_eV": -6.87, "lower_mark_eV": -7.9, "upper_mark_eV": -4.2}, "P 3p": {"electrons_per_atom": 1.1, "centre_eV": -5.06, "lower_mark_eV": -6.3, "upper_mark_eV": -2.4}, "O 2p": {"electrons_per_atom": 5.0, "centre_eV": -2.97, "lower_mark_eV": -6.9, "upper_mark_eV": -0.4}}, "shares_within_0.3_eV_of_the_valence_band_top_percent": {"O 2p": 98, "the rest": 2}, "shares_within_0.3_eV_of_the_conduction_band_bottom_percent": {"H 1s": 26, "O 2p": 4, "P 3p": 1, "the rest": 70}, "shares_of_the_highest_filled_state_percent": {"O 2p": 99, "the rest": 1}, "shares_of_the_lowest_empty_state_percent": {"H 1s": 28, "O 2p": 2, "the rest": 70}}, "ground_state": {"method": "r²SCAN", "program": "our DFT code", "energy_above_hull_meV_per_atom": 0, "magnetic_order": "none"}, "notes_on_the_results": {"notes": ["The rest of the states lies in shells that aren't named, such as most elements' outer s, or in no orbital, as between the atoms. At the conduction-band bottom it is so large that the named shells are a poor description."]}, "run_times": {"this_property": ["Our DFT code, r²SCAN single point with density of states (38 atoms, 108 k-points, 1,014-point k-mesh for the density of states): 72 s on 16 vCPUs (AMD EPYC)."]}}